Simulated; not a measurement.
{"formula": "CsGdSiS4", "space_group": "P2_12_12_1", "property": "phonon spectrum", "method": {"name": "harmonic phonons by finite displacements in r²SCAN+rVV10", "program": "The DFT code for the forces and phonopy 4.13 for the interpolation, with our own scripts for the force constants and sums", "known_error": "In our tests of r²SCAN on magnetic insulators, mostly with a U, the highest optical frequency at Γ, without any longitudinal shift, was typically 1% from the measured one and at worst 35% (17 crystals), and the entropy, which lacks the spins' part, up to 22% too low (4)."}, "notes": ["The force constants are from frozen waves at 8 distinct wavevectors, on a superlattice that is at least 12 Å across.", "The LO–TO splitting is from Born charges and ε∞ found by perturbation theory with PBEsol, on the crystal as relaxed in PBEsol, so the longitudinal modes and the highest frequency are less sure than the rest.", "The optical frequencies at Γ are without the shift of the longitudinal modes.", "The sums over the modes are given whether or not the crystal survives to each temperature, and leave out anharmonicity, thermal expansion and the spins' part.", "An instability between the calculated wavevectors could be missed, as could a weak one to a uniform strain.", "The Debye temperature is that of a Debye spectrum with the same mean frequency, and can lie far from the usual one, which rests on the sound waves.", "The dispersion's lines are in the reciprocal axes of the conventional cell, and run from Γ up to the wave that doubles the primitive cell. A point with * is interpolated, which is least sure for the lowest branches, and can make a real mode imaginary. At ζ = 0 the longitudinal modes have their shift for that direction.", "Wavevectors q are in the reciprocal axes of the conventional cell.", "The remaining notes are on the crystal's structure and ground state.", "The gap in r²SCAN+rVV10 is typically 20 to 30% too narrow, by our tests.", "r²SCAN+rVV10 can choose the wrong magnetic order, or give one to a crystal that really has none."], "caution": "The crystal's structure or ground state is in some doubt; see the notes after the results.", "values": {"has_imaginary_modes": false, "highest_frequency_cm-1": 584, "optical_frequencies_at_gamma_cm-1": [20, 25, 31, 38, 40, 41, 43, 50, 55, 55, 58, 66, 70, 80, 82, 84, 86, 88, 88, 88, 88, 101, 101, 126, 126, 135, 135, 145, 146, 147, 147, 151, 151, 153, 154, 154, 156, 166, 171, 174, 174, 185, 186, 189, 190, 204, 205, 221, 221, 227, 227, 238, 238, 249, 249, 261, 265, 272, 273, 275, 275, 290, 291, 294, 297, 405, 405, 407, 408, 500, 500, 503, 503, 533, 534, 540, 544, 561, 563, 566, 569], "highest_longitudinal_frequency_at_gamma_cm-1": 583, "frequencies_at_zone_boundary_cm-1": {"q = (0, 0, 1/2)": [13, 13, 16, 16, 32, 32, 36, 36, 40, 40, 48, 48, 57, 57, 68, 68, 82, 82, 87, 87, 88, 88, 91, 91, 101, 101, 126, 126, 135, 135, 145, 145, 148, 148, 152, 152, 154, 154, 157, 157, 172, 172, 174, 174, 186, 186, 189, 189, 205, 205, 221, 221, 227, 227, 238, 238, 249, 249, 266, 266, 272, 272, 275, 275, 290, 290, 298, 298, 405, 405, 408, 408, 500, 500, 504, 504, 533, 533, 544, 544, 563, 563, 571, 571], "q = (0, 1/2, 0)": [34, 34, 36, 36, 48, 48, 52, 52, 58, 58, 59, 59, 62, 62, 66, 66, 73, 73, 80, 80, 81, 81, 84, 84, 131, 131, 133, 133, 138, 138, 138, 138, 146, 146, 147, 147, 155, 155, 156, 156, 177, 177, 178, 178, 197, 197, 198, 198, 218, 218, 219, 219, 235, 235, 235, 235, 255, 255, 255, 255, 277, 277, 278, 278, 283, 283, 284, 284, 402, 402, 402, 402, 513, 513, 516, 516, 536, 536, 537, 537, 557, 557, 561, 561], "q = (1/2, 0, 0)": [34, 34, 38, 38, 42, 42, 46, 46, 50, 50, 52, 52, 64, 64, 70, 70, 80, 80, 80, 80, 89, 89, 91, 91, 106, 106, 123, 123, 137, 137, 137, 137, 152, 152, 153, 153, 158, 158, 164, 164, 164, 164, 169, 169, 189, 189, 192, 192, 204, 204, 219, 219, 232, 232, 234, 234, 246, 246, 249, 249, 273, 273, 287, 287, 296, 296, 302, 302, 405, 405, 406, 406, 499, 499, 505, 505, 533, 533, 542, 542, 571, 571, 583, 583], "q = (0, 1/2, 1/2)": [34, 34, 36, 36, 51, 51, 51, 51, 58, 58, 59, 59, 62, 62, 65, 65, 74, 74, 80, 80, 82, 82, 84, 84, 131, 131, 132, 132, 138, 138, 138, 138, 146, 146, 147, 147, 155, 155, 156, 156, 177, 177, 178, 178, 198, 198, 198, 198, 218, 218, 218, 218, 235, 235, 235, 235, 255, 255, 255, 255, 277, 277, 277, 277, 283, 283, 284, 284, 402, 402, 402, 402, 514, 514, 516, 516, 536, 536, 537, 537, 558, 558, 561, 561], "q = (1/2, 1/2, 0)": [34, 34, 34, 34, 56, 56, 58, 58, 63, 63, 64, 64, 70, 70, 73, 73, 75, 75, 75, 75, 88, 88, 89, 89, 123, 123, 124, 124, 134, 134, 134, 134, 150, 150, 150, 150, 161, 161, 161, 161, 182, 182, 182, 182, 196, 196, 196, 196, 217, 217, 218, 218, 236, 236, 237, 237, 241, 241, 241, 241, 277, 277, 278, 278, 290, 290, 290, 290, 401, 401, 401, 401, 514, 514, 514, 514, 533, 533, 534, 534, 566, 566, 567, 567], "q = (1/2, 1/2, 1/2)": [34, 34, 34, 34, 57, 57, 57, 57, 64, 64, 64, 64, 72, 72, 72, 72, 75, 75, 75, 75, 88, 88, 88, 88, 124, 124, 124, 124, 134, 134, 134, 134, 150, 150, 150, 150, 161, 161, 161, 161, 182, 182, 182, 182, 196, 196, 196, 196, 217, 217, 217, 217, 236, 236, 236, 236, 241, 241, 241, 241, 278, 278, 278, 278, 290, 290, 290, 290, 401, 401, 401, 401, 514, 514, 514, 514, 533, 533, 533, 533, 566, 566, 566, 566], "q = (1/2, 0, 1/2)": [35, 35, 35, 35, 43, 43, 46, 46, 52, 52, 56, 56, 57, 57, 75, 75, 78, 78, 80, 80, 89, 89, 91, 91, 106, 106, 123, 123, 137, 137, 137, 137, 152, 152, 153, 153, 158, 158, 164, 164, 164, 164, 169, 169, 189, 189, 192, 192, 204, 204, 219, 219, 232, 232, 234, 234, 246, 246, 249, 249, 273, 273, 287, 287, 296, 296, 302, 302, 405, 405, 406, 406, 499, 499, 505, 505, 533, 533, 542, 542, 571, 571, 583, 583]}, "dispersion_cm-1": {"(ζ, 0, 0)": {"ζ = 0": [0, 0, 0, 20, 25, 31, 40, 41, 41, 43, 50, 55, 55, 58, 66, 70, 80, 82, 84, 86, 88, 88, 88, 89, 101, 101, 126, 126, 135, 135, 145, 146, 147, 148, 151, 153, 154, 154, 156, 165, 166, 173, 173, 185, 186, 188, 189, 190, 204, 205, 221, 222, 227, 227, 238, 239, 249, 249, 261, 266, 272, 273, 275, 287, 290, 291, 294, 304, 405, 405, 407, 408, 500, 500, 503, 503, 533, 534, 540, 555, 561, 563, 566, 583], "ζ = 1/4*": [22, 26, 30, 34, 36, 36, 40, 44, 51, 53, 54, 54, 55, 58, 67, 69, 77, 81, 83, 83, 85, 86, 92, 93, 103, 103, 124, 124, 135, 135, 141, 142, 147, 148, 152, 154, 158, 160, 160, 162, 167, 171, 172, 174, 188, 189, 192, 194, 205, 205, 220, 220, 230, 231, 235, 236, 244, 248, 253, 256, 272, 276, 288, 288, 289, 291, 302, 304, 405, 405, 407, 407, 500, 500, 504, 504, 532, 533, 542, 546, 566, 569, 576, 584], "ζ = 1/2": [34, 34, 38, 38, 42, 42, 46, 46, 50, 50, 52, 52, 64, 64, 70, 70, 80, 80, 80, 80, 89, 89, 91, 91, 106, 106, 123, 123, 137, 137, 137, 137, 152, 152, 153, 153, 158, 158, 164, 164, 164, 164, 169, 169, 189, 189, 192, 192, 204, 204, 219, 219, 232, 232, 234, 234, 246, 246, 249, 249, 273, 273, 287, 287, 296, 296, 302, 302, 405, 405, 406, 406, 499, 499, 505, 505, 533, 533, 542, 542, 571, 571, 583, 583]}, "(0, ζ, 0)": {"ζ = 0": [0, 0, 0, 20, 25, 31, 38, 40, 41, 43, 50, 55, 55, 58, 66, 70, 80, 82, 84, 86, 88, 88, 88, 88, 101, 115, 126, 126, 135, 137, 145, 146, 147, 147, 151, 151, 153, 154, 156, 158, 166, 171, 173, 178, 185, 189, 189, 189, 204, 207, 221, 221, 227, 232, 238, 239, 249, 254, 261, 265, 272, 275, 275, 277, 290, 291, 294, 297, 405, 405, 407, 408, 500, 503, 503, 520, 533, 537, 540, 544, 561, 563, 566, 569], "ζ = 1/4*": [21, 26, 32, 34, 38, 40, 40, 44, 47, 50, 58, 59, 60, 63, 64, 69, 76, 78, 79, 82, 82, 84, 87, 88, 117, 121, 132, 133, 133, 135, 145, 145, 146, 148, 149, 149, 155, 155, 157, 158, 169, 171, 179, 180, 190, 191, 192, 193, 211, 211, 220, 221, 230, 232, 237, 238, 252, 254, 259, 261, 274, 276, 276, 277, 286, 287, 289, 292, 403, 403, 405, 405, 508, 509, 510, 520, 533, 537, 539, 541, 559, 560, 563, 564], "ζ = 1/2": [34, 34, 36, 36, 48, 48, 52, 52, 58, 58, 59, 59, 62, 62, 66, 66, 73, 73, 80, 80, 81, 81, 84, 84, 131, 131, 133, 133, 138, 138, 138, 138, 146, 146, 147, 147, 155, 155, 156, 156, 177, 177, 178, 178, 197, 197, 198, 198, 218, 218, 219, 219, 235, 235, 235, 235, 255, 255, 255, 255, 277, 277, 278, 278, 283, 283, 284, 284, 402, 402, 402, 402, 513, 513, 516, 516, 536, 536, 537, 537, 557, 557, 561, 561]}, "(0, 0, ζ)": {"ζ = 0": [0, 0, 0, 20, 25, 31, 38, 40, 41, 43, 50, 55, 55, 58, 66, 70, 80, 82, 84, 88, 88, 88, 88, 96, 101, 101, 126, 126, 135, 135, 145, 146, 147, 148, 151, 152, 154, 154, 156, 157, 171, 172, 173, 173, 185, 186, 189, 189, 204, 205, 221, 221, 227, 227, 238, 239, 249, 249, 265, 265, 272, 273, 275, 275, 290, 291, 297, 298, 405, 405, 407, 408, 500, 500, 503, 504, 533, 534, 544, 544, 561, 566, 569, 571], "ζ = 1/4*": [7, 8, 16, 18, 22, 33, 37, 40, 41, 45, 45, 52, 56, 57, 67, 70, 81, 82, 86, 88, 88, 88, 88, 94, 101, 101, 126, 126, 135, 135, 145, 146, 147, 148, 151, 152, 154, 154, 157, 157, 172, 172, 174, 174, 185, 186, 189, 189, 205, 205, 221, 221, 227, 227, 238, 238, 249, 249, 265, 266, 272, 273, 275, 275, 290, 291, 298, 298, 405, 405, 407, 408, 500, 500, 503, 504, 533, 533, 544, 544, 562, 565, 570, 571], "ζ = 1/2": [13, 13, 16, 16, 32, 32, 36, 36, 40, 40, 48, 48, 57, 57, 68, 68, 82, 82, 87, 87, 88, 88, 91, 91, 101, 101, 126, 126, 135, 135, 145, 145, 148, 148, 152, 152, 154, 154, 157, 157, 172, 172, 174, 174, 186, 186, 189, 189, 205, 205, 221, 221, 227, 227, 238, 238, 249, 249, 266, 266, 272, 272, 275, 275, 290, 290, 298, 298, 405, 405, 408, 408, 500, 500, 504, 504, 533, 533, 544, 544, 563, 563, 571, 571]}}, "density_of_states": {"bin_width_cm-1": 40, "percent_of_modes": [6, 16, 8, 15, 12, 10, 8, 6, 0, 0, 5, 0, 5, 5, 4]}, "mean_frequency_cm-1": 218, "mean_frequency_by_element_cm-1": {"Cs": 56, "Gd": 101, "Si": 402, "S": 242}, "debye_temperature_of_the_mean_frequency_K": 419, "widest_gap_cm-1": 97, "branch_groups": [{"branches": 68, "range_cm-1": [0, 304], "kinetic_energy_percent": {"S": 58, "Cs": 18, "Gd": 18}}, {"branches": 4, "range_cm-1": [401, 408], "kinetic_energy_percent": {"S": 100}}, {"branches": 4, "range_cm-1": [499, 520], "kinetic_energy_percent": {"Si": 60, "S": 40}}, {"branches": 8, "range_cm-1": [532, 584], "kinetic_energy_percent": {"Si": 64, "S": 35}}], "zero_point_energy_meV_per_atom": 40.6, "vibrational_free_energy_meV_per_atom": {"50 K": 40, "100 K": 35, "200 K": 16, "298 K": -13, "600 K": -143, "1000 K": -373}, "vibrational_entropy_J_per_K_mol_atoms": {"50 K": 5.0, "100 K": 12.4, "200 K": 24.1, "298 K": 32.5, "600 K": 48.7, "1000 K": 61.2}, "isochoric_heat_capacity_J_per_K_mol_atoms": {"50 K": 7.5, "100 K": 13.8, "200 K": 19.7, "298 K": 22.1, "600 K": 24.1, "1000 K": 24.6}, "isochoric_specific_heat_at_298_K_J_per_g_K": 0.346, "mean_on_site_force_constant_N_per_m": {"Cs": 29, "Gd": 125, "Si": 323, "S": 141}, "rms_displacement_along_one_axis_at_298_K_Å": {"Cs": 0.163, "Gd": 0.105, "Si": 0.102, "S": 0.114}, "rms_displacement_along_one_axis_at_0_K_Å": {"Cs": 0.051, "Gd": 0.037, "Si": 0.049, "S": 0.055}, "rms_displacement_by_axis_at_298_K_Å": {"Cs": {"a": 0.21, "b": 0.141, "c": 0.125}, "Gd": {"a": 0.1, "b": 0.103, "c": 0.111}, "Si": {"a": 0.1, "b": 0.098, "c": 0.108}, "S": {"a": 0.114, "b": 0.113, "c": 0.115}}}, "structure": {"cell": {"a": 6.348, "b": 6.689, "c": 17.59}, "sites": [["Cs", "4a", -0.0025, 0.01, 0.032], ["Gd", "4a", 0.2076, 0.5178, 0.7279], ["Si", "4a", 0.2106, 0.0193, 0.3343], ["S", "4a", 0.0531, 0.515, 0.0939], ["S", "4a", 0.0682, 0.748, 0.8553], ["S", "4a", 0.1052, 0.2457, 0.8465], ["S", "4a", 0.1134, 0.0696, 0.2205]], "relaxed_in": "r²SCAN+rVV10", "starting_structure": "a measured one from the Crystallography Open Database"}, "ground_state": {"method": "r²SCAN+rVV10", "program": "dft", "energy_above_hull_meV_per_atom": 0, "magnetic_order": "antiferromagnetic", "kind_of_order_is_decided_in_this_method": false}, "notes_on_the_results": {"notes": ["The zone's boundary is listed only where a wave doubles the cell. The softest mode there has 39% of its kinetic energy on Gd, 31% on S and 24% on Cs, and moves the atoms mostly along a.", "The forces are those of its calculated antiferromagnetic order at 0 K.", "The remaining notes are on the crystal's structure and ground state.", "Learned potentials relaxed some other structures of this formula and put them higher, and DFT didn't calculate them, so one may still be lower.", "The magnetic order is undecided, since the lowest states are too close to rank with confidence.", "The gap depends on the order: in r²SCAN+rVV10 and on the same k-points, another state, with a net moment of 3.5 μB per formula unit, has a gap that is 0.07 eV narrower."]}, "run_times": {"this_property": ["r²SCAN+rVV10 single point, 191 runs (spin-polarised): from 34 s (28 atoms, 32 k-points) to 2.0 min (56 atoms, 16 k-points) on 16 vCPUs, summing to 4.0 h.", "PBEsol single point (28 atoms, 12 k-points, spin-polarised): 38 s on 4 vCPUs (AMD EPYC).", "PBEsol single point (28 atoms, 60 k-points, spin-polarised): 41 s on 16 vCPUs (AMD EPYC).", "PBEsol relaxation (28 atoms, 12 k-points, spin-polarised, 6 steps): 29 s on 16 vCPUs (AMD EPYC).", "PBEsol single point with band energies, 3 runs (28 atoms, 60 k-points, spin-polarised): from 51 s (bands at 10 k-points) to 76 s (bands at 46 k-points) on 16 vCPUs (AMD EPYC), summing to 3.1 min.", "PBEsol DFPT permittivity and Born charges with their ground state (28 atoms, 24 k-points, further k-points of its own for the field's response, spin-polarised): 4.5 min on 16 vCPUs (AMD EPYC).", "phonopy, phonon spectrum and thermal properties from given force constants (28 atoms): 5 s on 4 vCPUs (AMD EPYC).", "phonopy, phonon density of states from given force constants (28 atoms): 3 s on 4 vCPUs (AMD EPYC).", "phonopy, phonon dispersion from given force constants (28 atoms): 2 s on 4 vCPUs (AMD EPYC).", "Together these used 67 vCPU-hours."]}}